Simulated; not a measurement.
{"formula": "LuNbO4", "space_group": "I4_1/a", "property": "point defect", "of": {"defect": "O vacancy"}, "method": {"name": "HSE06 supercell at one k-point, with the atoms held where r²SCAN left them after a search in PBEsol, and corrected for its size", "program": "VASP 6.6.1, with our DFT code for the band gap and the permittivities, and pydefect 0.10.1 for the correction", "known_error": "Seven anion vacancies' levels were 0.5 eV from measured ones on average."}, "notes": ["Charges from +2 to 0 were calculated, in a supercell of 60 atoms whose images lie 9.8 Å apart. There, at one mean-value k-point, away from Γ, VASP relaxed six defect structures with PBEsol, and then, with r²SCAN, the best at each charge that the defect held. A relaxation stops, often at its first step in the second functional, once it is predicted to gain under 4 meV more in the first or 8 meV in the second, and that gain is counted. One that runs out of steps may have up to 50 meV left. The size correction (after Kumagai and Oba) uses a static permittivity of 15 to 23 by axis.", "In such a compound of Nb, HSE06's gap may be too wide as well as too narrow, and the levels' depths err with it.", "The remaining notes are on the crystal's structure and ground state.", "In a wide-gap oxide of Ti, V, Nb, Ta, Mo or W, the gap in r²SCAN is typically 0 to 15% below the measured edge of absorption, by our tests."], "caution": "Some of these results are doubtful; see the notes after them.", "values": {"host_band_gap_eV": 5.35, "stable_charges": [2, 1, 0], "further_charges_may_be_stable": true, "transition_levels": [{"charges": "+2/+1", "above_valence_band_eV": 3.32, "below_conduction_band_eV": 2.03}, {"charges": "+1/0", "above_valence_band_eV": 4.09, "below_conduction_band_eV": 1.26}]}, "structure": {"origin_choice": 2, "cell": {"a": 5.134, "c": 10.816}, "sites": [["Lu", "4a", 0, 0.25, 0.125], ["Nb", "4b", 0, 0.25, 0.625], ["O", "16f", 0.1828, 0.0024, 0.2845]], "relaxed_in": "r²SCAN", "starting_structure": "a guess, made by putting other elements into another crystal's structure, and relaxing or resizing it with learned potentials"}, "ground_state": {"method": "r²SCAN", "program": "our DFT code", "energy_above_hull_meV_per_atom": 0, "magnetic_order": "none"}, "notes_on_the_results": {"notes": ["VASP then ran HSE06 on three of the defect's structures and on the perfect cell, with the atoms held. Those are the states that were stable in r²SCAN or might become so, and the hybrid hasn't tested any other charge. The valence-band top is the perfect cell's highest level, moved by r²SCAN's step from its k-point to the true top, and the gap of 5.4 eV is HSE06's by our DFT code.", "As the Fermi level rises through the gap, the defect's charge goes from +2 to +1, then 0. (+2/+1) lies 3.32 eV above the valence-band top and 2.03 eV below the conduction-band bottom. (+1/0) lies 4.09 eV above the valence-band top and 1.26 eV below the conduction-band bottom. No negative state was found to be stable in the gap.", "Counting from the valence-band top, the study from r²SCAN's energies, in the same gap, has (+2/+1) at 3.31 eV; (+1/0) at 4.01 eV.", "At a charge of +2, its nearest Nb (at first 1.88 Å away) moves about 0.35 Å outwards, and its nearest Lu (at first 2.29 Å away) moves about 0.2 Å outwards. At a charge of +1, with one unpaired electron and 81% of the atoms' spin on one Nb, its nearest Nb (at first 1.88 Å away) moves by under 0.05 Å on average, and its nearest Lu (at first 2.29 Å away) moves about 0.15 Å outwards. At a charge of 0, its nearest Nb (at first 1.88 Å away) moves about 0.1 Å inwards, and its nearest Lu (at first 2.29 Å away) moves about 0.05 Å outwards.", "No run was made at a negative charge, since the search stops where PBEsol shows no level of the defect's own for more electrons, so such a state isn't ruled out.", "Another form of this crystal is 2 meV per atom lower, so this one may be unstable to a distortion that this supercell can't hold."]}, "run_times": {"this_property": ["Our DFT code, r²SCAN single point (12 atoms, 75 k-points): 7 s on 4 vCPUs (AMD EPYC).", "Our DFT code, HSE06 single point with band energies (12 atoms, 32 k-points, bands at 2 k-points): 26 s on 16 vCPUs (AMD EPYC).", "Our DFT code, r²SCAN single point with band energies (12 atoms, 128 k-points, bands at 4 k-points): 8 s on 4 vCPUs (AMD EPYC).", "Our DFT code, r²SCAN DFPT Γ-point phonons, permittivity and Born charges with their ground state (12 atoms, 75 k-points, further k-points of its own for the field's response): 24 s on 16 vCPUs (AMD EPYC).", "pydefect, finite-size charge corrections, 8 runs: 2 to 3 s each on 4 vCPUs (AMD EPYC), summing to 18 s.", "Its runs, timed or not, include those on the perfect crystal, and the semilocal search for the defect's structures."]}}